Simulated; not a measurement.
{"formula": "LuVO4", "space_group": "I4_1/a", "property": "electric field gradients and quadrupole couplings", "method": {"name": "r²SCAN", "program": "dft", "known_error": "In our tests on 74 crystals, 83 quadrupole couplings of various elements lay typically 10% from the measured ones, and within 25% four times in five, though small ones can be far off."}, "notes": ["The gradients are for atoms at rest. Vzz is the tensor's principal value of largest size. A coupling is the size of eQVzz/h, for the isotope's tabulated quadrupole moment Q (Stone, IAEA, INDC(NDS)-0833, 2021).", "Spin–orbit coupling is left out, which can move the gradients at and beside Lu. In our tests it moved some heavy elements' by next to nothing, and Bi's in Bi₂Se₃ by over half.", "The remaining notes are on the crystal's structure and ground state.", "A real form can lie above another if it is made at high pressure or temperature. DFT can also misrank two forms, as r²SCAN puts rutile above anatase, and hcp Co above bcc.", "In our tests on thirteen oxides of pentavalent V, the gap in r²SCAN was from 13% narrower than the measured one to 30% wider, and more often wider."], "structure": {"origin_choice": 2, "cell": {"a": 4.97, "c": 10.991}, "sites": [["Lu", "4a", 0, 0.25, 0.125], ["V", "4b", 0, 0.25, 0.625], ["O", "16f", 0.1502, 0.006, 0.2938]], "relaxed_in": "r²SCAN", "starting_structure": "a calculated one from the Materials Project"}, "values": {"sites": {"Lu": {"Vzz_1e21_V_per_m2": -6.83, "asymmetry": 0.0, "isotope": "175Lu", "quadrupole_coupling_size_MHz": 576, "highest_NQR_line_MHz": 123}, "V": {"Vzz_1e21_V_per_m2": 5.57, "asymmetry": 0.0, "Vzz_axis": "along c", "isotope": "51V", "quadrupole_coupling_size_MHz": 7.01, "highest_NQR_line_MHz": 1.5}, "O": {"Vzz_1e21_V_per_m2": 3.19, "asymmetry": 0.65, "isotope": "17O", "quadrupole_coupling_size_MHz": 1.97, "highest_NQR_line_MHz": 0.554}}}, "ground_state": {"method": "r²SCAN", "program": "dft", "energy_above_hull_meV_per_atom": 21, "magnetic_order": "none"}, "notes_on_the_results": {"notes": ["By Löwdin's projections, V's d orbitals hold 3.21 electrons, and dxy + dx²−y² − (dxz + dyz)/2 − dz² is +0.09, with z along the axis of Vzz. These counts move charge from anions to cations, so they compare only between sites with like neighbours, and to about 0.03 electron. A positive imbalance makes Vzz more positive, but uneven p orbitals, which aren't counted, often outweigh it.", "The remaining notes are on the crystal's structure and ground state.", "The crystal's relaxation began in space group C2/c with 12 atoms in the primitive cell, and ended within 0.03 Å of the higher symmetry of space group I4_1/a.", "The crystal lies 21 meV per atom above another structure of this formula, a measured one (COD 9013518) in space group I4_1/amd."]}, "run_times": {"this_property": ["r²SCAN single point with electric field gradients (12 atoms, 288 k-points): 17 s on 4 vCPUs (AMD EPYC).", "r²SCAN single point (12 atoms, 288 k-points): 24 s on 4 vCPUs (Intel Xeon).", "Together these used 2.7 vCPU-minutes."]}}